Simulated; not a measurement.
{"formula": "SrRuGa3", "space_group": "C2/m", "property": "plasma frequency and Fermi velocity", "method": {"name": "r²SCAN", "program": "The DFT code and BoltzTraP2 26.3.1", "known_error": "In our tests on 28 metals, its plasma frequencies missed the measured ones by 13% in the median and were mostly too high, most of all in the magnets Fe and FeSn, at 1.7 and 2.6 times the measured."}, "notes": ["BoltzTraP2 interpolated the bands from 5596 irreducible k-points. The sums over the Fermi surface are at 300 K, without spin–orbit coupling. The plasma frequency is Drude's, unscreened. All electrons are taken to have one mean free path λ, which isn't calculated. Correlations that make electrons heavier are left out."], "caution": "Some of these results are doubtful; see the notes after them.", "values": {"plasma_frequency_eV": 0.71, "rms_fermi_velocity_1e5_m_per_s": 2.31, "resistivity_times_mean_free_path_1e-16_ohm_m2": 257, "lowest_plasma_frequency_eV": 0.55, "highest_plasma_frequency_eV": 0.84, "resistivity_times_mean_free_path_along_best_axis_1e-16_ohm_m2": 183, "resistivity_times_mean_free_path_along_worst_axis_1e-16_ohm_m2": 416}, "structure": {"cell": {"a": 12.354, "b": 6.466, "c": 5.055, "beta": 89.67}, "sites": [["Sr", "4i", 0.1529, 0, 0.4883], ["Ru", "4i", 0.3849, 0, 0.8584], ["Ga", "4e", 0.25, 0.25, 0], ["Ga", "4g", 0, 0.1869, 0], ["Ga", "4i", 0.4168, 0, 0.3585]], "relaxed_in": "r²SCAN", "starting_structure": "a calculated one from the Alexandria database"}, "ground_state": {"method": "r²SCAN", "program": "dft", "energy_above_hull_meV_per_atom": 10, "magnetic_order": "none"}, "notes_on_the_results": {"notes": ["The plasma frequency is 0.84 eV along b, 0.71 at 22° from [10−1] and 0.55 at 23° from [101], with a root mean square of 0.71. On their own k-mesh, these sums have 0.074 states per eV and atom at the Fermi level.", "The resistivity times λ is 183 × 10⁻¹⁶ Ω m² along b, 263 at 29° from the normal to the ab plane and 416 at 7° from [101], with a harmonic mean of 257.", "In this method it has few carriers, whose number rests on a slight overlap of the bands, so these figures are only rough.", "The remaining notes are on the crystal's structure and ground state.", "The ground state's bands, in r²SCAN, touch or overlap only slightly, and that functional can close a real gap."]}, "run_times": {"this_property": ["r²SCAN single point with band energies, 11 runs (10 atoms, 240 k-points): from 12 s (bands at 112 k-points) to 56 s (bands at 1,865 k-points) on 16 vCPUs (AMD EPYC), summing to 5.0 min.", "BoltzTraP2, band interpolation and Boltzmann transport, 4 runs (10 atoms, 4 bands): from 3 s (112 irreducible k-points) to 18 s (2,114 irreducible k-points) on 4 vCPUs (AMD EPYC), summing to 27 s.", "BoltzTraP2, band interpolation and Boltzmann transport (10 atoms, 4 bands, 5,596 irreducible k-points): 1.8 min on 32 vCPUs (AMD EPYC).", "Together these used 2.3 vCPU-hours."]}}